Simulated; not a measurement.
{"formula": "Na4GeO4", "space_group": "P-1", "property": "phonon spectrum", "method": {"name": "harmonic phonons by finite displacements in r²SCAN", "program": "The DFT code for the forces and phonopy 4.13 for the interpolation, with our own scripts for the force constants and sums", "known_error": "In our tests of r²SCAN on insulators without moments, the highest optical frequency at Γ, without any longitudinal shift, was typically 1.3% from the measured one (91 crystals) and the entropy at 298 K 1.2% (62), with nine in ten within about 6 and 4%, but one soft polar mode was 30% too low."}, "notes": ["The force constants are from frozen waves at 8 distinct wavevectors, on a superlattice that is at least 11 Å across.", "The LO–TO splitting is from Born charges and ε∞ found by perturbation theory with r²SCAN.", "The optical frequencies at Γ are without the shift of the longitudinal modes.", "The sums over the modes are given whether or not the crystal survives to each temperature, and leave out anharmonicity and thermal expansion.", "An instability between the calculated wavevectors could be missed, as could a weak one to a uniform strain.", "The Debye temperature is that of a Debye spectrum with the same mean frequency, and can lie far from the usual one, which rests on the sound waves.", "The dispersion's lines are in the reciprocal axes of the conventional cell, and run from Γ up to the wave that doubles the primitive cell. A point with * is interpolated, which is least sure for the lowest branches, and can make a real mode imaginary. At ζ = 0 the longitudinal modes have their shift for that direction.", "Wavevectors q are in the reciprocal axes of the conventional cell.", "The remaining notes are on the crystal's structure and ground state.", "The gap in r²SCAN is typically 20 to 30% too narrow, by our tests."], "values": {"has_imaginary_modes": false, "highest_frequency_cm-1": 787, "optical_frequencies_at_gamma_cm-1": [93, 115, 118, 129, 133, 144, 144, 150, 168, 170, 176, 180, 186, 194, 202, 203, 205, 212, 224, 224, 231, 240, 245, 246, 259, 265, 267, 270, 272, 274, 278, 281, 295, 345, 356, 358, 362, 374, 387, 387, 390, 396, 432, 672, 675, 678, 700, 715, 727, 743, 755], "highest_longitudinal_frequency_at_gamma_cm-1": 787, "frequencies_at_zone_boundary_cm-1": {"q = (0, 0, 1/2)": [49, 62, 72, 73, 102, 107, 108, 135, 144, 148, 152, 155, 170, 175, 179, 189, 191, 205, 211, 214, 218, 222, 226, 232, 235, 247, 249, 257, 264, 267, 270, 276, 280, 286, 288, 293, 349, 355, 361, 367, 376, 387, 392, 392, 431, 442, 674, 674, 691, 703, 727, 730, 756, 772], "q = (1/2, 0, 1/2)": [72, 85, 92, 99, 118, 121, 143, 146, 153, 153, 162, 164, 167, 171, 171, 177, 182, 200, 202, 206, 220, 226, 229, 231, 237, 244, 245, 249, 256, 260, 265, 271, 280, 282, 288, 293, 335, 352, 367, 371, 373, 383, 394, 413, 429, 431, 678, 679, 700, 717, 720, 737, 742, 758], "q = (0, 1/2, 0)": [77, 91, 92, 111, 118, 122, 132, 143, 147, 159, 160, 166, 171, 179, 179, 182, 193, 194, 200, 206, 213, 221, 229, 231, 238, 242, 249, 254, 258, 263, 273, 274, 277, 279, 284, 284, 337, 345, 355, 356, 378, 394, 397, 409, 432, 434, 678, 686, 705, 706, 726, 734, 745, 757], "q = (1/2, 1/2, 0)": [79, 88, 96, 100, 102, 124, 132, 135, 143, 145, 150, 159, 161, 171, 174, 175, 179, 191, 196, 202, 206, 217, 227, 229, 234, 245, 250, 255, 258, 261, 269, 271, 282, 289, 291, 306, 337, 339, 354, 359, 388, 392, 394, 412, 424, 448, 671, 677, 696, 720, 728, 731, 738, 761], "q = (0, 1/2, 1/2)": [82, 90, 97, 104, 115, 120, 134, 143, 150, 151, 152, 159, 168, 179, 181, 186, 189, 203, 204, 212, 217, 220, 221, 235, 242, 243, 254, 257, 260, 260, 262, 266, 278, 280, 281, 285, 338, 346, 357, 372, 381, 390, 396, 399, 422, 440, 674, 686, 704, 709, 723, 729, 741, 764], "q = (1/2, 0, 0)": [83, 96, 103, 103, 116, 123, 134, 136, 139, 146, 159, 160, 169, 171, 180, 185, 193, 198, 205, 209, 211, 218, 226, 235, 236, 239, 249, 256, 260, 262, 267, 267, 275, 286, 291, 291, 337, 341, 359, 360, 377, 387, 407, 420, 423, 434, 675, 688, 690, 715, 726, 737, 745, 754], "q = (1/2, 1/2, 1/2)": [87, 92, 95, 102, 103, 112, 128, 137, 144, 146, 149, 158, 162, 169, 172, 174, 187, 188, 200, 202, 206, 214, 225, 232, 236, 246, 252, 253, 256, 258, 266, 266, 281, 290, 302, 307, 339, 343, 351, 352, 382, 398, 409, 412, 419, 441, 671, 678, 705, 713, 727, 729, 736, 765]}, "dispersion_cm-1": {"(ζ, 0, 0)": {"ζ = 0": [0, 0, 0, 93, 115, 127, 129, 133, 144, 144, 150, 170, 170, 176, 180, 186, 194, 203, 205, 206, 214, 224, 224, 231, 240, 246, 249, 261, 265, 267, 270, 272, 278, 279, 295, 297, 346, 356, 358, 368, 377, 387, 390, 392, 432, 436, 673, 675, 700, 714, 727, 742, 744, 755], "ζ = 1/4*": [51, 57, 85, 106, 117, 125, 130, 131, 137, 150, 162, 164, 168, 171, 178, 182, 192, 196, 208, 209, 215, 219, 227, 237, 239, 246, 247, 257, 262, 265, 270, 272, 279, 286, 288, 291, 341, 346, 359, 363, 378, 386, 397, 407, 431, 435, 674, 679, 697, 715, 726, 740, 744, 754], "ζ = 1/2": [83, 96, 103, 103, 116, 123, 134, 136, 139, 146, 159, 160, 169, 171, 180, 185, 193, 198, 205, 209, 211, 218, 226, 235, 236, 239, 249, 256, 260, 262, 267, 267, 275, 286, 291, 291, 337, 341, 359, 360, 377, 387, 407, 420, 423, 434, 675, 688, 690, 715, 726, 737, 745, 754]}, "(0, ζ, 0)": {"ζ = 0": [0, 0, 0, 93, 115, 129, 130, 133, 144, 144, 150, 170, 170, 176, 180, 186, 196, 203, 205, 205, 223, 224, 226, 231, 241, 246, 246, 262, 265, 270, 271, 272, 278, 281, 287, 295, 347, 356, 358, 364, 377, 387, 390, 395, 432, 438, 675, 678, 700, 700, 727, 733, 755, 761], "ζ = 1/4*": [47, 53, 88, 107, 117, 125, 129, 133, 145, 149, 154, 161, 166, 180, 186, 187, 192, 198, 201, 210, 217, 222, 228, 234, 235, 244, 253, 259, 261, 265, 272, 272, 278, 283, 286, 288, 343, 352, 354, 360, 377, 384, 392, 409, 432, 437, 678, 682, 699, 706, 726, 734, 751, 759], "ζ = 1/2": [77, 91, 92, 111, 118, 122, 132, 143, 147, 159, 160, 166, 171, 179, 179, 182, 193, 194, 200, 206, 213, 221, 229, 231, 238, 242, 249, 254, 258, 263, 273, 274, 277, 279, 284, 284, 337, 345, 355, 356, 378, 394, 397, 409, 432, 434, 678, 686, 705, 706, 726, 734, 745, 757]}, "(0, 0, ζ)": {"ζ = 0": [0, 0, 0, 93, 115, 118, 129, 133, 144, 145, 151, 168, 170, 176, 180, 186, 197, 202, 203, 205, 218, 224, 224, 231, 245, 246, 255, 263, 265, 267, 270, 272, 274, 278, 287, 295, 347, 356, 358, 373, 375, 387, 390, 394, 432, 441, 674, 675, 694, 700, 727, 730, 755, 773], "ζ = 1/4*": [29, 33, 57, 87, 103, 105, 130, 132, 137, 149, 160, 163, 172, 176, 181, 185, 189, 202, 208, 208, 214, 223, 230, 232, 240, 248, 250, 260, 263, 268, 270, 273, 279, 281, 287, 295, 348, 356, 358, 371, 375, 387, 391, 394, 431, 441, 674, 675, 692, 702, 727, 730, 756, 773], "ζ = 1/2": [49, 62, 72, 73, 102, 107, 108, 135, 144, 148, 152, 155, 170, 175, 179, 189, 191, 205, 211, 214, 218, 222, 226, 232, 235, 247, 249, 257, 264, 267, 270, 276, 280, 286, 288, 293, 349, 355, 361, 367, 376, 387, 392, 392, 431, 442, 674, 674, 691, 703, 727, 730, 756, 772]}}, "density_of_states": {"bin_width_cm-1": 40, "percent_of_modes": [0, 2, 7, 11, 12, 13, 15, 6, 6, 6, 5, 1, 0, 0, 0, 0, 3, 5, 6, 1]}, "mean_frequency_cm-1": 307, "mean_frequency_by_element_cm-1": {"Na": 208, "Ge": 293, "O": 410}, "debye_temperature_of_the_mean_frequency_K": 590, "widest_gap_cm-1": 222, "branch_groups": [{"branches": 36, "range_cm-1": [0, 308], "kinetic_energy_percent": {"Na": 64, "O": 24, "Ge": 11}}, {"branches": 10, "range_cm-1": [334, 449], "kinetic_energy_percent": {"O": 83}}, {"branches": 8, "range_cm-1": [671, 787], "kinetic_energy_percent": {"O": 86, "Ge": 14}}], "zero_point_energy_meV_per_atom": 57.2, "vibrational_free_energy_meV_per_atom": {"50 K": 57, "100 K": 55, "200 K": 45, "298 K": 26, "600 K": -71, "1000 K": -255}, "vibrational_entropy_J_per_K_mol_atoms": {"50 K": 1.2, "100 K": 5.5, "200 K": 14.8, "298 K": 22.3, "600 K": 37.8, "1000 K": 50.1}, "isochoric_heat_capacity_J_per_K_mol_atoms": {"50 K": 3.1, "100 K": 9.7, "200 K": 17.1, "298 K": 20.3, "600 K": 23.5, "1000 K": 24.4}, "isochoric_specific_heat_at_298_K_J_per_g_K": 0.8, "mean_on_site_force_constant_N_per_m": {"Na": 65, "Ge": 584, "O": 202}, "rms_displacement_along_one_axis_at_298_K_Å": {"Na": 0.112, "Ge": 0.077, "O": 0.102}, "rms_displacement_along_one_axis_at_0_K_Å": {"Na": 0.064, "Ge": 0.037, "O": 0.061}, "rms_displacement_by_axis_at_298_K_Å": {"Na": {"a": 0.111, "b": 0.11, "c": 0.113}, "Ge": {"a": 0.076, "b": 0.074, "c": 0.08}, "O": {"a": 0.101, "b": 0.101, "c": 0.103}}}, "structure": {"cell": {"a": 5.664, "b": 5.673, "c": 8.563, "alpha": 81.3, "beta": 71.41, "gamma": 68.08}, "sites": [["Na", "2i", 0.0197, 0.2661, 0.4353], ["Na", "2i", 0.1065, 0.7288, 0.1792], ["Na", "2i", 0.2593, 0.2432, 0.013], ["Na", "2i", 0.4483, 0.2399, 0.6038], ["Ge", "2i", 0.343, 0.721, 0.755], ["O", "2i", 0.1401, 0.5305, 0.8047], ["O", "2i", 0.2042, 0.9741, 0.6239], ["O", "2i", 0.3373, 0.4702, 0.3613], ["O", "2i", 0.3518, 0.846, 0.9273]], "relaxed_in": "r²SCAN", "starting_structure": "a calculated one from the Materials Project"}, "ground_state": {"method": "r²SCAN", "program": "dft", "energy_above_hull_meV_per_atom": 0, "magnetic_order": "none"}, "notes_on_the_results": {"notes": ["The zone's boundary is listed only where a wave doubles the cell. The softest mode there has 57% of its kinetic energy on Na, 23% on O and 20% on Ge. Na moves furthest."]}, "run_times": {"this_property": ["r²SCAN single point, 55 runs (18 atoms, 4×4×4 k-mesh): 18 to 26 s each on 4 vCPUs (AMD EPYC), summing to 20 min.", "r²SCAN single point, 189 runs (36 atoms, 32 k-points): 8 to 24 s each on 16 vCPUs, summing to 48 min.", "r²SCAN DFPT permittivity and Born charges with their ground state (18 atoms, 48 k-points, further k-points of its own for the field's response): 29 s on 16 vCPUs (AMD EPYC).", "phonopy, phonon spectrum and thermal properties from given force constants (18 atoms): 8 s on 4 vCPUs (AMD EPYC).", "phonopy, phonon density of states from given force constants (18 atoms): 4 s on 4 vCPUs (AMD EPYC).", "phonopy, phonon dispersion from given force constants (18 atoms): 2 s on 4 vCPUs (AMD EPYC).", "Together these used 14 vCPU-hours."]}}